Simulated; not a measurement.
{"series": "Exchange of hydroxide, oxide or water for HF, to give M(III) with 4 × fluoride, at a net charge of −1", "what_changes": "the element M", "about": "These values are gathered from the members' own records, and the series may have further members that aren't given here. A pair of members is compared in the methods that have both. The methods disagree on it if two put it in opposite orders, each by more than any stated margin, and it's otherwise too close to tell if one is within that margin. Signs are counted likewise. A percentage is null where the mean size is within the margin. Agreement between methods doesn't show that they're right.", "quantities": [{"quantity": "log₁₀ K of exchange, with 12 outer waters", "methods_and_checks": ["Single points in def2-TZVPD and SMD water, with any CCSD(T) in a local approximation (DLPNO) and near its basis limit, on B3LYP-D4's structures and vibrations of the lowest forms that a learned potential proposed, at 25 °C. Any CCSD(T) has ωB97M-V's outer waters. All methods share their arrangements, which scatter by about 6 kJ/mol a solute, so small differences between members may be chance. We found too few measured constants of this sort to check it. As a rough guide, this is the check of our binding constants. Against 553 binding constants that were measured, or follow from measured constants, ωB97M-V's values with 12 outer waters were 2.5 powers of ten off on average (50% of their mean size), with a mean error of +1.8."], "members": [{"member": "B", "note": "[BF₃(OH)]⁻ + HF ⇌ [BF₄]⁻ + H₂O.", "ωB97M-V": 3.1, "PBE0-D3(BJ)": 2.9, "r²SCAN-D4": 1.8, "CCSD(T)": 3.3}, {"member": "Sb", "note": "[SbF₃(OH)]⁻ + HF ⇌ [SbF₄(H₂O)]⁻.", "ωB97M-V": 6.5, "PBE0-D3(BJ)": 4.5, "r²SCAN-D4": 5.7, "CCSD(T)": 5.2}], "agreement": {"margin": 0.5, "all methods": {"on_each_member's_sign": {"agree": 2, "disagree": 0}, "on_each_pair's_order": {"agree": 1, "disagree": 0}}, "PBE0-D3(BJ) against ωB97M-V": {"on_each_member's_sign": {"agree": 2, "disagree": 0}, "on_each_pair's_order": {"agree": 1, "disagree": 0}, "mean_difference": -1.1, "mean_absolute_difference_as_percent_of_the_mean_size": 22.9, "mean_absolute_difference_in_changes_between_members_as_percent_of_their_mean_size": 52.9}, "r²SCAN-D4 against ωB97M-V": {"on_each_member's_sign": {"agree": 2, "disagree": 0}, "on_each_pair's_order": {"agree": 1, "disagree": 0}, "mean_difference": -1.05, "mean_absolute_difference_as_percent_of_the_mean_size": 21.9, "mean_absolute_difference_in_changes_between_members_as_percent_of_their_mean_size": 14.7}, "CCSD(T) against ωB97M-V": {"on_each_member's_sign": {"agree": 2, "disagree": 0}, "on_each_pair's_order": {"agree": 1, "disagree": 0}, "mean_difference": -0.55, "mean_absolute_difference_as_percent_of_the_mean_size": 15.6, "mean_absolute_difference_in_changes_between_members_as_percent_of_their_mean_size": 44.1}}}, {"quantity": "log₁₀ K of exchange, with no outer waters", "methods_and_checks": ["Single points in def2-TZVPD and SMD water, with any CCSD(T) in a local approximation (DLPNO) and near its basis limit, on B3LYP-D4's structures and vibrations of the lowest forms that a learned potential proposed, at 25 °C. Each species' form was chosen by ωB97M-V, allowing for outer waters, and so needn't be its lowest without them, or in another method. We found too few measured constants of this sort to check it. As a rough guide, this is the check of our binding constants. Against 553 binding constants that were measured, or follow from measured constants, ωB97M-V's values with no outer waters were 9.3 powers of ten off on average (185% of their mean size), with a mean error of +9.3."], "members": [{"member": "B", "note": "[BF₃(OH)]⁻ + HF ⇌ [BF₄]⁻ + H₂O.", "ωB97M-V": 7.7, "PBE0-D3(BJ)": 7.7, "r²SCAN-D4": 8.2, "LC-ωPBE-D3(BJ)": 7.7, "CCSD(T)": 7.9}, {"member": "Sb", "note": "[SbF₃(OH)]⁻ + HF ⇌ [SbF₄(H₂O)]⁻.", "ωB97M-V": 3.4, "PBE0-D3(BJ)": 3.1, "r²SCAN-D4": 3.9, "LC-ωPBE-D3(BJ)": 3.1, "CCSD(T)": 2.1}], "agreement": {"margin": 0.5, "all methods": {"on_each_member's_sign": {"agree": 2, "disagree": 0}, "on_each_pair's_order": {"agree": 1, "disagree": 0}}, "PBE0-D3(BJ) against ωB97M-V": {"on_each_member's_sign": {"agree": 2, "disagree": 0}, "on_each_pair's_order": {"agree": 1, "disagree": 0}, "mean_difference": -0.15, "mean_absolute_difference_as_percent_of_the_mean_size": 2.7, "mean_absolute_difference_in_changes_between_members_as_percent_of_their_mean_size": 7.0}, "r²SCAN-D4 against ωB97M-V": {"on_each_member's_sign": {"agree": 2, "disagree": 0}, "on_each_pair's_order": {"agree": 1, "disagree": 0}, "mean_difference": 0.5, "mean_absolute_difference_as_percent_of_the_mean_size": 9.0, "mean_absolute_difference_in_changes_between_members_as_percent_of_their_mean_size": 0.0}, "LC-ωPBE-D3(BJ) against ωB97M-V": {"on_each_member's_sign": {"agree": 2, "disagree": 0}, "on_each_pair's_order": {"agree": 1, "disagree": 0}, "mean_difference": -0.15, "mean_absolute_difference_as_percent_of_the_mean_size": 2.7, "mean_absolute_difference_in_changes_between_members_as_percent_of_their_mean_size": 7.0}, "CCSD(T) against ωB97M-V": {"on_each_member's_sign": {"agree": 2, "disagree": 0}, "on_each_pair's_order": {"agree": 1, "disagree": 0}, "mean_difference": -0.55, "mean_absolute_difference_as_percent_of_the_mean_size": 13.5, "mean_absolute_difference_in_changes_between_members_as_percent_of_their_mean_size": 34.9}}}, {"quantity": "the product's shortest bond from the centre to that ligand, in Å", "methods_and_checks": ["B3LYP-D4 in C-PCM water, with no outer waters. Each species' form was chosen by ωB97M-V, allowing for outer waters, and so needn't be its lowest without them, or in another method."], "members": [{"member": "B", "note": "In [BF₄]⁻.", "B3LYP-D4": 1.411}, {"member": "Sb", "note": "In [SbF₄(H₂O)]⁻.", "B3LYP-D4": 1.998}]}]}